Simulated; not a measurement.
{"formula": "MgFeV(P2O7)2", "space_group": "P1", "property": "band gap", "method": {"name": "HSE06, without phonons or spin–orbit coupling", "program": "dft", "known_error": "In our tests on 44 magnetic insulators of 3d metals, HSE06 missed the measured gap, mostly an edge of absorption, by 0.7 eV on average, and was usually too wide."}, "notes": ["Whether the gap is direct is judged in the zone of the magnetic cell, which is twice as large as the crystal's primitive cell and folds its bands.", "Excitations within a partly filled d shell can absorb light far below this gap.", "The remaining notes are on the crystal's structure and ground state.", "r²SCAN+U can choose the wrong magnetic order, or give one to a crystal that really has none."], "structure": {"cell": {"a": 5.016, "b": 6.961, "c": 8.034, "alpha": 90.27, "beta": 90.23, "gamma": 106.42}, "sites": [["Mg", "1a", 0.0023, 0.0039, -0.0038], ["Fe", "1a", 0.8983, 0.6511, 0.671], ["V", "1a", 0.5144, 0.2258, 0.2016], ["P", "1a", 0.0956, 0.4466, 0.0059], ["P", "1a", 0.3194, 0.432, 0.5031], ["P", "1a", 0.4614, 0.8355, 0.9336], ["P", "1a", 0.9383, 0.0409, 0.4121], ["O", "1a", 0.1075, 0.0307, 0.2523], ["O", "1a", 0.1399, 0.5727, 0.5161], ["O", "1a", 0.1315, 0.2056, 0.533], ["O", "1a", 0.2308, 0.8799, 0.8328], ["O", "1a", 0.2533, 0.285, 0.0072], ["O", "1a", 0.3226, 0.6548, 0.0543], ["O", "1a", 0.4379, 0.4367, 0.3295], ["O", "1a", 0.5407, 0.4636, 0.6372], ["O", "1a", 0.6016, 0.0153, 0.0465], ["O", "1a", 0.6794, 0.1067, 0.3749], ["O", "1a", 0.7081, 0.7941, 0.8488], ["O", "1a", 0.8757, 0.4142, 0.1378], ["O", "1a", 0.8662, 0.8522, 0.5121], ["O", "1a", 0.9909, 0.4668, 0.8333]], "relaxed_in": "r²SCAN+U (U = 2.5 eV on Fe and 1 eV on V)", "starting_structure": "a calculated one from the Materials Project"}, "values": {"band_gap_eV": 2.87, "gap_type": "direct", "least_direct_gap_eV": 2.87, "sizes_of_the_largest_moments_within_atomic_spheres_μB": {"Fe": 4.04, "V": 1.51, "O": 0.1}}, "ground_state": {"method": "r²SCAN+U", "program": "dft", "energy_above_hull_meV_per_atom": 60, "band_gap_eV": 1.54, "magnetic_order": "antiferromagnetic"}, "run_times": {"this_property": ["HSE06 single point with band energies (42 atoms, 18 k-points, bands at 8 k-points, spin-polarised): 2.4 min on 32 vCPUs (Intel Xeon)."]}}